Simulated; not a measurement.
{"series": "Ions by the loss of MeCp from M(MeCp)(CO), in the gas", "what_changes": "the central atom, M", "about": "These values are gathered from the members' own records, and the series may have further members that aren't given here. A pair of members is compared in the methods that have both. The methods disagree on it if two put it in opposite orders, each by more than any stated margin, and it's otherwise too close to tell if one is within that margin. Signs are counted likewise. A percentage is null where the mean size is within the margin. Agreement between methods doesn't show that they're right.", "quantities": [{"quantity": "the threshold at 0 K of dissociative attachment, with the electron on what is lost, in eV", "methods_and_checks": ["A threshold is the least energy that an electron has to bring for the parts at rest, with no barrier or resonance calculated, and a negative one means that the step gives out energy. Single points in PySCF, in a triple-zeta basis with diffuse functions (quadruple zeta for CCSD(T)), on ωB97X-D3(BJ) structures, with a shared spin–orbit shift and, unless the value is vertical, zero-point energy. A member may never have been made. Each ion has the lowest form that any start reached. Other isomers weren't searched for, and may lie lower. Thresholds of attachment aren't checked against measurements."], "members": [{"member": "e⁻ + Mo(MeCp)(CO) → Mo(CO) + MeCp⁻", "note": "The sextet of Mo(MeCp)(CO) lies too close to its doublet to be sure of its spin. In the reference determinant of B2GP-PLYP-D3(BJ), Mo(MeCp)(CO) is a mixture of spins (⟨S²⟩ is 0.92, against 0.75 for a pure doublet), which makes B2GP-PLYP-D3(BJ) less sure.", "ωB97M-V": 2.49, "PBE0-D3(BJ)": 2.39, "r²SCAN-D4": 2.28, "B2GP-PLYP-D3(BJ)": 2.9, "CCSD(T)": 2.67}, {"member": "e⁻ + Mn(MeCp)(CO) → Mn(CO) + MeCp⁻", "note": "Mn(CO) has its CO only loosely held, 4.1 Å from Mn at the nearest, with no true bond. In the reference determinant of CCSD(T), Mn(MeCp)(CO) is a mixture of spins (⟨S²⟩ is 6.59, against 6.00 for a pure quintet), which makes CCSD(T) and B2GP-PLYP-D3(BJ) less sure.", "ωB97M-V": 1.14, "PBE0-D3(BJ)": 1.72, "r²SCAN-D4": 2.33, "B2GP-PLYP-D3(BJ)": 0.92, "CCSD(T)": 1.27}, {"member": "e⁻ + Co(MeCp)(CO) → Co(CO) + MeCp⁻", "note": "In the reference determinant of B2GP-PLYP-D3(BJ), Co(MeCp)(CO) is a mixture of spins (⟨S²⟩ is 2.17, against 2.00 for a pure triplet), which makes B2GP-PLYP-D3(BJ) less sure. In ωB97M-V, Co(CO) is a mixture of spins (⟨S²⟩ is 0.99, against 0.75 for a pure doublet), and no energy is corrected for that.", "ωB97M-V": 2.14, "PBE0-D3(BJ)": 2.22, "r²SCAN-D4": 2.29, "B2GP-PLYP-D3(BJ)": 2.34}, {"member": "e⁻ + Rh(MeCp)(CO) → Rh(CO) + MeCp⁻", "note": "The triplet of Rh(MeCp)(CO) lies too close to its singlet to be sure of its spin.", "ωB97M-V": 1.23, "PBE0-D3(BJ)": 1.35, "r²SCAN-D4": 1.53, "B2GP-PLYP-D3(BJ)": 1.57}, {"member": "e⁻ + Ir(MeCp)(CO) → Ir(CO) + MeCp⁻", "note": "The singlet of Ir(MeCp)(CO) lies too close to its triplet to be sure of its spin.", "ωB97M-V": 1.56, "PBE0-D3(BJ)": 1.65, "r²SCAN-D4": 1.71, "B2GP-PLYP-D3(BJ)": 1.62}], "agreement": {"margin": 0.05, "all methods": {"on_each_member's_sign": {"agree": 5, "disagree": 0}, "on_each_pair's_order": {"agree": 4, "disagree": 2, "too_close_to_tell": 4}}, "PBE0-D3(BJ) against ωB97M-V": {"on_each_member's_sign": {"agree": 5, "disagree": 0}, "on_each_pair's_order": {"agree": 8, "disagree": 2}, "mean_difference": 0.154, "mean_absolute_difference_as_percent_of_the_mean_size": 11.3, "mean_absolute_difference_in_changes_between_members_as_percent_of_their_mean_size": 38.8}, "r²SCAN-D4 against ωB97M-V": {"on_each_member's_sign": {"agree": 5, "disagree": 0}, "on_each_pair's_order": {"agree": 5, "disagree": 2, "too_close_to_tell": 3}, "mean_difference": 0.316, "mean_absolute_difference_as_percent_of_the_mean_size": 23.4, "mean_absolute_difference_in_changes_between_members_as_percent_of_their_mean_size": 81.7}, "B2GP-PLYP-D3(BJ) against ωB97M-V": {"on_each_member's_sign": {"agree": 5, "disagree": 0}, "on_each_pair's_order": {"agree": 9, "disagree": 0, "too_close_to_tell": 1}, "mean_difference": 0.158, "mean_absolute_difference_as_percent_of_the_mean_size": 14.4, "mean_absolute_difference_in_changes_between_members_as_percent_of_their_mean_size": 42.7}, "CCSD(T) against ωB97M-V": {"on_each_member's_sign": {"agree": 2, "disagree": 0}, "on_each_pair's_order": {"agree": 1, "disagree": 0}, "mean_difference": 0.155, "mean_absolute_difference_as_percent_of_the_mean_size": 8.5, "mean_absolute_difference_in_changes_between_members_as_percent_of_their_mean_size": 3.7}}}, {"quantity": "the threshold at 0 K of dissociative ionisation, in eV", "methods_and_checks": ["A threshold is the least energy that an electron has to bring for the parts at rest, with no barrier or resonance calculated, and a negative one means that the step gives out energy. Single points in PySCF, in a triple-zeta basis with diffuse functions (quadruple zeta for CCSD(T)), on ωB97X-D3(BJ) structures, with a shared spin–orbit shift and, unless the value is vertical, zero-point energy. A member may never have been made. Each ion has the lowest form that any start reached. Other isomers weren't searched for, and may lie lower. The check that follows covers only the members that are marked as within it. On 16 measured thresholds of dissociative ionisation (of halomethanes, three hydrides and three carbonyls), ωB97M-V is off by a mean of 0.25 eV (2.1%), which passes the limit of 3% that was set beforehand, as do its trends."], "members": [{"member": "e⁻ + Mo(MeCp)(CO) → Mo(CO)⁺ + MeCp + 2 e⁻", "note": "ωB97M-V is 0.39 eV from CCSD(T) for this value, so the main value is unsure. CCSD(T) is unsure, since its triples move it by 0.98 eV for this value. Its own record has more doubts.", "ωB97M-V": 10.22, "PBE0-D3(BJ)": 10.4, "r²SCAN-D4": 10.42, "B2GP-PLYP-D3(BJ)": 10.77, "CCSD(T)": 10.61}, {"member": "e⁻ + Mn(MeCp)(CO) → Mn(CO)⁺ + MeCp + 2 e⁻", "note": "CCSD(T) is unsure, since its triples move it by 0.62 eV for this value. In the reference determinant of CCSD(T), Mn(MeCp)(CO) is a mixture of spins (⟨S²⟩ is 6.59, against 6.00 for a pure quintet), which makes CCSD(T) and B2GP-PLYP-D3(BJ) less sure.", "ωB97M-V": 9.86, "PBE0-D3(BJ)": 9.87, "r²SCAN-D4": 10.24, "B2GP-PLYP-D3(BJ)": 9.41, "CCSD(T)": 9.86}, {"member": "e⁻ + Co(MeCp)(CO) → Co(CO)⁺ + MeCp + 2 e⁻", "note": "In the reference determinant of B2GP-PLYP-D3(BJ), Co(MeCp)(CO) is a mixture of spins (⟨S²⟩ is 2.17, against 2.00 for a pure triplet), which makes B2GP-PLYP-D3(BJ) less sure.", "ωB97M-V": 10.35, "PBE0-D3(BJ)": 10.55, "r²SCAN-D4": 11.07, "B2GP-PLYP-D3(BJ)": 10.64}, {"member": "e⁻ + Rh(MeCp)(CO) → Rh(CO)⁺ + MeCp + 2 e⁻", "note": "The triplet of Rh(MeCp)(CO) lies too close to its singlet to be sure of its spin.", "ωB97M-V": 10.51, "PBE0-D3(BJ)": 10.69, "r²SCAN-D4": 10.98, "B2GP-PLYP-D3(BJ)": 11.19}, {"member": "e⁻ + Ir(MeCp)(CO) → Ir(CO)⁺ + MeCp + 2 e⁻", "note": "The singlet of Ir(MeCp)(CO) lies too close to its triplet to be sure of its spin.", "ωB97M-V": 11.57, "PBE0-D3(BJ)": 11.77, "r²SCAN-D4": 11.94, "B2GP-PLYP-D3(BJ)": 12.03}], "agreement": {"margin": 0.05, "all methods": {"on_each_member's_sign": {"agree": 5, "disagree": 0}, "on_each_pair's_order": {"agree": 8, "disagree": 2}}, "PBE0-D3(BJ) against ωB97M-V": {"on_each_member's_sign": {"agree": 5, "disagree": 0}, "on_each_pair's_order": {"agree": 10, "disagree": 0}, "mean_difference": 0.154, "mean_absolute_difference_as_percent_of_the_mean_size": 1.5, "mean_absolute_difference_in_changes_between_members_as_percent_of_their_mean_size": 10.8}, "r²SCAN-D4 against ωB97M-V": {"on_each_member's_sign": {"agree": 5, "disagree": 0}, "on_each_pair's_order": {"agree": 9, "disagree": 1}, "mean_difference": 0.428, "mean_absolute_difference_as_percent_of_the_mean_size": 4.1, "mean_absolute_difference_in_changes_between_members_as_percent_of_their_mean_size": 30.7}, "B2GP-PLYP-D3(BJ) against ωB97M-V": {"on_each_member's_sign": {"agree": 5, "disagree": 0}, "on_each_pair's_order": {"agree": 9, "disagree": 1}, "mean_difference": 0.306, "mean_absolute_difference_as_percent_of_the_mean_size": 4.6, "mean_absolute_difference_in_changes_between_members_as_percent_of_their_mean_size": 67.9}, "CCSD(T) against ωB97M-V": {"on_each_member's_sign": {"agree": 2, "disagree": 0}, "on_each_pair's_order": {"agree": 1, "disagree": 0}, "mean_difference": 0.195, "mean_absolute_difference_as_percent_of_the_mean_size": 1.9, "mean_absolute_difference_in_changes_between_members_as_percent_of_their_mean_size": 108.3}}}, {"quantity": "the threshold at 0 K of dissociative attachment, with the electron on what remains, in eV", "methods_and_checks": ["A threshold is the least energy that an electron has to bring for the parts at rest, with no barrier or resonance calculated, and a negative one means that the step gives out energy. Single points in PySCF, in a triple-zeta basis with diffuse functions (quadruple zeta for CCSD(T)), on ωB97X-D3(BJ) structures, with a shared spin–orbit shift and, unless the value is vertical, zero-point energy. A member may never have been made. Each ion has the lowest form that any start reached. Other isomers weren't searched for, and may lie lower. Thresholds of attachment aren't checked against measurements."], "members": [{"member": "e⁻ + Mo(MeCp)(CO) → Mo(CO)⁻ + MeCp", "note": "The methods disagree on the spin of Mo(CO)⁻: the doublet is lower in B2GP-PLYP-D3(BJ), by up to 0.11 eV. The relaxed Mo(CO)⁻ is taken as the quartet in every method. The sextet of Mo(MeCp)(CO) lies too close to its doublet to be sure of its spin. Its own record has more doubts.", "ωB97M-V": 3.22, "PBE0-D3(BJ)": 3.19, "r²SCAN-D4": 3.03, "B2GP-PLYP-D3(BJ)": 3.78, "CCSD(T)": 3.3}, {"member": "e⁻ + Mn(MeCp)(CO) → Mn(CO)⁻ (rearranged) + MeCp", "note": "Mn(CO)⁻ has 1 new Mn–C contact at a bonding distance (2.06 Å). So this value isn't comparable with an intact ion's. In the reference determinant of CCSD(T), Mn(MeCp)(CO) is a mixture of spins (⟨S²⟩ is 6.59, against 6.00 for a pure quintet), which makes CCSD(T) and B2GP-PLYP-D3(BJ) less sure. In ωB97M-V, Mn(CO)⁻ is a mixture of spins (⟨S²⟩ is 6.78, against 6.00 for a pure quintet), and no energy is corrected for that.", "ωB97M-V": 2.58, "PBE0-D3(BJ)": 2.71, "r²SCAN-D4": 2.86, "B2GP-PLYP-D3(BJ)": 2.57, "CCSD(T)": 2.79}, {"member": "e⁻ + Co(MeCp)(CO) → Co(CO)⁻ + MeCp", "note": "In the reference determinant of B2GP-PLYP-D3(BJ), Co(MeCp)(CO) is a mixture of spins (⟨S²⟩ is 2.17, against 2.00 for a pure triplet), which makes B2GP-PLYP-D3(BJ) less sure. In ωB97M-V, Co(CO)⁻ is a mixture of spins (⟨S²⟩ is 2.25, against 2.00 for a pure triplet), and no energy is corrected for that.", "ωB97M-V": 3.13, "PBE0-D3(BJ)": 2.96, "r²SCAN-D4": 2.79, "B2GP-PLYP-D3(BJ)": 3.18}, {"member": "e⁻ + Rh(MeCp)(CO) → Rh(CO)⁻ + MeCp", "note": "The triplet of Rh(MeCp)(CO) lies too close to its singlet to be sure of its spin.", "ωB97M-V": 1.98, "PBE0-D3(BJ)": 1.72, "r²SCAN-D4": 1.62, "B2GP-PLYP-D3(BJ)": 1.64}, {"member": "e⁻ + Ir(MeCp)(CO) → Ir(CO)⁻ + MeCp", "note": "The singlet of Ir(MeCp)(CO) lies too close to its triplet to be sure of its spin.", "ωB97M-V": 2.27, "PBE0-D3(BJ)": 2.01, "r²SCAN-D4": 1.93, "B2GP-PLYP-D3(BJ)": 1.79}], "agreement": {"margin": 0.05, "all methods": {"on_each_member's_sign": {"agree": 5, "disagree": 0}, "on_each_pair's_order": {"agree": 9, "disagree": 1}}, "PBE0-D3(BJ) against ωB97M-V": {"on_each_member's_sign": {"agree": 5, "disagree": 0}, "on_each_pair's_order": {"agree": 10, "disagree": 0}, "mean_difference": -0.118, "mean_absolute_difference_as_percent_of_the_mean_size": 6.4, "mean_absolute_difference_in_changes_between_members_as_percent_of_their_mean_size": 30.2}, "r²SCAN-D4 against ωB97M-V": {"on_each_member's_sign": {"agree": 5, "disagree": 0}, "on_each_pair's_order": {"agree": 9, "disagree": 1}, "mean_difference": -0.19, "mean_absolute_difference_as_percent_of_the_mean_size": 11.5, "mean_absolute_difference_in_changes_between_members_as_percent_of_their_mean_size": 42.8}, "B2GP-PLYP-D3(BJ) against ωB97M-V": {"on_each_member's_sign": {"agree": 5, "disagree": 0}, "on_each_pair's_order": {"agree": 10, "disagree": 0}, "mean_difference": -0.044, "mean_absolute_difference_as_percent_of_the_mean_size": 10.9, "mean_absolute_difference_in_changes_between_members_as_percent_of_their_mean_size": 74.0}, "CCSD(T) against ωB97M-V": {"on_each_member's_sign": {"agree": 2, "disagree": 0}, "on_each_pair's_order": {"agree": 1, "disagree": 0}, "mean_difference": 0.145, "mean_absolute_difference_as_percent_of_the_mean_size": 5.0, "mean_absolute_difference_in_changes_between_members_as_percent_of_their_mean_size": 20.3}}}]}